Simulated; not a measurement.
{"formula": "Ho2Zn17", "space_group": "R-3m", "property": "orbital make-up of the electronic states", "method": {"name": "r²SCAN, with Löwdin's projections of the states", "program": "our DFT code", "known_error": "In our tests on 61 crystals, our DFT code and VASP agreed within 0.05 eV on a centre and 1 point on a share nine times in ten, but another choice of orbitals often changes a share by 10 to 60% of itself, and typically moves a centre by 0.1 eV, or by 0.3 for an early metal's d and 0.7 for a metal's p."}, "notes": ["Our DFT code projects the states on free atoms' orbitals, made orthogonal by Löwdin's method, and our own script averages over energy, so counts and shares are approximate.", "A shell's centre is the mean energy of the middle 80% of its filled states, over all its element's atoms, and its marks are the means around their 10% and 90% points. Its count includes its share of the bonds, so a formally empty shell has one too.", "In our tests against measurement (in arXiv:1505.05245 and arXiv:2007.11150), r²SCAN put the d states of Zn and Cd 1.6 to 3.2 eV too high.", "Energies are from the Fermi level, and states are counted down to −17 eV. A shell may have gaps between its marks, so its centre is a mean and needn't be a level. Weight in a distant band can pull a mark far out, and the centre too.", "Densities of states are of both spins, and are converged to about 5%, except beside narrow peaks and in dips. Those at the Fermi level are averaged over about 0.1 eV, so beside a steep edge they take in its tail.", "The d shell of Ho is wide enough to take in part of the neighbours' states, so its weight in the filled states and at the Fermi level can be too high.", "The remaining notes are on the crystal's structure and ground state.", "Ho is calculated as trivalent, with its 4f electrons held in the core, so their moment and levels are left out. Its PAW file is pslibrary's, regenerated with an added f projector that was set by agreement with VASP."], "caution": "Some of these results are doubtful; see the notes after them.", "structure": {"cell": {"a": 8.827, "c": 12.944}, "sites": [["Ho", "6c", 0, 0, 0.335], ["Zn", "6c", 0, 0, 0.0994], ["Zn", "9d", 0.5, 0, 0.5], ["Zn", "18f", 0.2967, 0, 0], ["Zn", "18h", 0.1622, 0.8378, 0.4862]], "relaxed_in": "r²SCAN", "starting_structure": "a measured one from the Crystallography Open Database"}, "values": {"filled_shells": {"Ho 5d": {"electrons_per_atom": 3.2, "centre_eV": -2.2, "lower_mark_eV": -6.9, "upper_mark_eV": -0.4}, "Zn 3d": {"electrons_per_atom": 10.0, "centre_eV": -7.81, "lower_mark_eV": -8.5, "upper_mark_eV": -7.2}}, "states_at_the_fermi_level_per_eV_per_atom": 0.21, "mean_states_per_eV_per_atom_in_ranges_from_the_fermi_level": {"−1.5 to 0 eV": 0.32, "−0.3 to 0 eV": 0.25, "0 to 0.3 eV": 0.19, "0 to 1.5 eV": 0.2}, "shares_at_the_fermi_level_percent": {"Ho 5d": 33, "Zn 3d": 2, "the rest": 65}, "states_at_the_fermi_level_per_eV_per_atom_of_its_element": {"Ho 5d": 0.65, "Zn 3d": 0.006}}, "ground_state": {"method": "r²SCAN", "program": "our DFT code", "energy_above_hull_meV_per_atom": 0, "magnetic_order_without_4f_moments": "none"}, "notes_on_the_results": {"notes": ["Within 1.5 eV of the Fermi level the density of states, per eV and atom and averaged over about 0.1 eV, is highest (0.40) at −1.35 eV. Within 1.5 eV of the Fermi level it is lowest (0.15) at +0.70 eV.", "The rest of the states lies in shells that aren't named, such as most elements' outer s, or in no orbital, as between the atoms. At the Fermi level it is so large that the named shells are a poor description. Most metals' empty p shells aren't projected on, so their neighbours' counts and shares take in part of that weight."]}, "run_times": {"this_property": ["Our DFT code, r²SCAN single point with density of states (19 atoms, 6×6×6 k-mesh, 10×10×10 k-mesh for the density of states): 43 s on 16 vCPUs (AMD EPYC)."]}}